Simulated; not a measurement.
{"about": "The threshold displacement energy is the least kinetic energy that one atom of a crystal has to be given for a defect to be left behind. It decides which ions and electrons damage the crystal in plasma etching, ion implantation and electron microscopy, and it depends strongly on the direction of the kick.", "case": "O, bonded to 2 Ga and 2 Zn, in InGaZnO4 (layered, Ga/Zn-ordered structure), kicked in one direction (random direction 4, along [1 −0.3 −0.75], 42° from pointing at a bonded neighbour)", "series": ["Displacing O, bonded to 2 Ga and 2 Zn, in InGaZnO4 (layered, Ga/Zn-ordered structure), as the kick's direction (indexed in axes of about 5.8, 3.3 and 8.6 Å) changes", "Displacing an atom Q, bonded to 2 X and 2 Z, in crystals AXZQ4 of the layered, Ga/Zn-ordered structure, with the kick's direction fixed (random direction 4, along [1 −0.3 −0.75], 42° from pointing at a bonded neighbour), as the crystal changes"], "method": "Born–Oppenheimer molecular dynamics in r²SCAN, in VASP (plane waves to 400 eV, the PAW files In_d_GW, Ga_d_GW, Zn_GW, O_GW_new, the Γ point alone, no spin, and Gaussian smearing of 0.1 eV), in a cell of 182 atoms at the lattice constants of r²SCAN. One atom of the relaxed crystal is given the kick, and our own velocity Verlet integrator moves the atoms on VASP's forces. Friction on the half of the atoms that lie farthest from the kick stands in for the rest of the crystal. A trajectory ends once every atom is back on a site of its own element, though not necessarily its first one, or once the damage has stopped changing. What is left is then relaxed, and counts as damage if an atom is still out of place and the cell lies over 0.5 eV above the perfect one. The kick is raised in strides of 20%, or more while no atom gets far, and the first stride that leaves damage is halved. Where an atom first went over 1.8 bonds and came back, at under two thirds of the threshold, the kicks 9.5% on either side are tried too. This ordered crystal stands in for the films in chips, which are mostly amorphous.", "limits": "The nuclei are classical and start at rest, with no thermal or zero-point motion, which would blur the threshold. The electrons stay in their lowest state without spin, so excited states and doping play no part. The cell as a whole is neutral, though a vacancy and an interstitial in it can take opposite charges. Damage counts as lasting if it's still there at the end, however small the barrier to its healing, so much of it may not survive at room temperature. A stronger kick doesn't always leave more damage, and a narrow window of damage can be missed between the kicks that were tried, or below them.", "tests_of_the_method": "The cell's size, the friction and the rules for ending a trajectory were tested without DFT, on 180 thresholds in eight classical models of Si, diamond, SiC, GaN, CdTe, quartz and MgO, against longer runs in cells of about 4,000 atoms with no friction, and with the damage relaxed in both. Of the thresholds for any damage, 60% were the same and 86% within 20%, but 8% differed by over a factor of 1.5, and those for a vacancy and an interstitial did about as well. In the same models a search in steps of 9.5% found a lower window of damage in a tenth of the cases, a median 30% lower. The PAW files' errors at short range are from two free atoms' energy in r²SCAN, in VASP at 400 eV, less that with all electrons, in PySCF. Of 24 relaxed vacancy–interstitial pairs that were drawn at random (in Al2O3, AlN, GaAs, Ge, MgO, Si3N4, SiC, SiGe, SiO2), and run for 0.5 ps at about 250 K, 24 lasted. ", "lab_check": "In oxides this method missed its check against measurements. It sets r²SCAN's least threshold for a vacancy and an interstitial, over 10 to 16 directions, against one study's least threshold for each atom, as measured by irradiation with electrons: Al in Al2O3, 16.4 against 18 eV (−9%, Radiation Effects 74, 181 (1983)); O in Al2O3, 21.6 against 76 eV (−72%, Radiation Effects 74, 181 (1983)); O in MgO, 19.7 against 49 eV (−60%, J. Chem. Phys. 90, 807 (1989)). Other measurements for O in Al2O3 run from 40 to 90 eV. The median error is 60%, against a pass mark of 25%. Of the 3 pairs whose measured values differ by a factor of 1.5 or more, 3 are in the right order, against a mark of 80%, and the error in their log ratios is 81% of those ratios' size, against a mark of 50%. That is 3 of the 6 atoms that were planned, and the rest were left out for their cost and their little use in chips. Our damage may be among any element and has to last only a picosecond or less, whereas a measurement is put down to one element, and sees only defects that last far longer. The cause of the miss isn't known. These lowest pairs were each run for 0.5 ps at about 280 K and at 890 K. That of O in Al2O3 healed in one of its two runs, but the next lowest, at 23.7 eV, lasted, as did the other two.", "crystal_in_r²SCAN": {"name": "InGaZnO4 (layered, Ga/Zn-ordered structure)", "axes_in_which_directions_are_indexed_Å": {"a": [5.763, 0.0, 0.001], "b": [0.0, 3.3, 0.0], "c": [0.002, 0.0, 8.599]}, "volume_per_atom_Å³": 11.68, "masses_Da": {"In": 114.82, "Ga": 69.72, "Zn": 65.38, "O": 16.0}, "shortest_distance_between_the_supercell's_images_Å": 13.2, "the_struck_atom's_bonds_Å": {"Ga": [1.88, 2.16], "Zn": [1.97, 1.98]}, "the_struck_atom's_Bader_charge": -1.29, "mean_Bader_charges": {"In": 1.94, "Ga": 1.92, "Zn": 1.32, "O": -1.29}}, "direction": {"name": "random direction 4, along [1 −0.3 −0.75], 42° from pointing at a bonded neighbour", "unit_vector": [0.661, -0.114, -0.741], "atoms_near_its_line": [{"element": "Ga", "ahead_Å": 1.0, "aside_Å": 1.59}, {"element": "Ga", "ahead_Å": 1.6, "aside_Å": 1.46}, {"element": "O", "ahead_Å": 2.6, "aside_Å": 0.33}, {"element": "Zn", "ahead_Å": 3.74, "aside_Å": 1.4}]}, "threshold_displacement_energy_in_r²SCAN": {"for_any_lasting_damage": {"eV": 23.7, "between_eV": [22.6, 24.8]}, "for_a_vacancy_and_an_interstitial": {"eV": 23.7, "between_eV": [22.6, 24.8]}, "about": "Each is the middle of the two kicks that it lies between. The second needs an empty site: one that is left over when as many sites as possible are each given an atom of their own, within 0.8 of their shortest bond, or 0.65 for an atom of another element that has a nearer site. The second is usually sought up to three times the first, or 153 eV. The first also counts switched bonds and swapped atoms, if they cost over 0.5 eV. Either counts damage among any of the crystal's elements, and not only the struck one."}, "kicks_tried_in_r²SCAN": [{"kick_eV": 11.9, "outcome": "no damage: the crystal healed", "farthest_move_of_the_struck_atom_Å": 1.37, "most_kinetic_energy_of_another_atom_eV": 3.2, "fs": 113, "steps": 51, "drift_in_energy_as_percent_of_the_kick": -1.5}, {"kick_eV": 14.3, "outcome": "no damage: the crystal healed", "farthest_move_of_the_struck_atom_Å": 1.98, "most_kinetic_energy_of_another_atom_eV": 3.4, "fs": 226, "steps": 85, "drift_in_energy_as_percent_of_the_kick": -1.8}, {"kick_eV": 17.2, "outcome": "no damage: the crystal healed, after 2 O atoms had changed places", "farthest_move_of_the_struck_atom_Å": 3.39, "most_kinetic_energy_of_another_atom_eV": 2.7, "fs": 333, "steps": 123, "drift_in_energy_as_percent_of_the_kick": -3.1}, {"kick_eV": 20.6, "outcome": "no damage: the crystal healed", "farthest_move_of_the_struck_atom_Å": 2.62, "most_kinetic_energy_of_another_atom_eV": 5.7, "fs": 295, "steps": 116, "drift_in_energy_as_percent_of_the_kick": -3.5}, {"kick_eV": 22.6, "outcome": "no damage: the crystal healed", "farthest_move_of_the_struck_atom_Å": 2.61, "most_kinetic_energy_of_another_atom_eV": 7.6, "fs": 502, "steps": 173, "drift_in_energy_as_percent_of_the_kick": -5.7}, {"kick_eV": 24.8, "outcome": "damage (empty sites: 1 O; atoms between sites or sharing one: 2 O)", "farthest_move_of_the_struck_atom_Å": 2.6, "most_kinetic_energy_of_another_atom_eV": 9.6, "stored_energy_eV": 5.97, "fs": 589, "steps": 205, "drift_in_energy_as_percent_of_the_kick": -6.6}], "course_of_the_weakest_damaging_kick_in_r²SCAN": {"kick_eV": 24.8, "columns": ["fs", "the struck atom's distance from its site, Å", "its kinetic energy, eV", "the cell's potential energy, eV"], "rows": [[2.6, 0.45, 23.3, 1.51], [3.91, 0.66, 21.31, 3.47], [5.93, 0.97, 17.11, 7.46], [8.1, 1.26, 13.29, 10.53], [12.36, 1.75, 9.39, 10.79], [18.45, 2.21, 4.0, 8.66], [28.01, 2.6, 0.11, 12.78], [42.02, 2.26, 2.16, 13.16], [62.42, 1.72, 1.36, 15.99], [93.19, 1.13, 0.74, 15.92], [138.79, 0.28, 0.15, 16.39], [209.22, 0.13, 0.15, 13.47], [311.69, 0.23, 0.03, 12.95], [469.18, 0.22, 0.01, 11.13]], "highest_potential_energy": {"eV": 16.39, "as_percent_of_the_kick": 66, "fs": 138.8, "the_struck_atom's_distance_from_its_site_Å": 0.28}, "most_kinetic_energy_of_another_atom": {"element": "O", "eV": 9.56, "fs": 18.5}, "closest_approaches_Å": {"Ga–Ga": 2.77, "Ga–In": 3.11, "Ga–O": 1.48, "Ga–Zn": 2.7, "In–In": 3.04, "In–O": 1.71, "In–Zn": 3.16, "O–O": 1.15, "O–Zn": 1.55, "Zn–Zn": 2.43}, "error_of_the_PAW_files_for_two_free_atoms_that_close_as_percent_of_the_kick": {"Ga–O": 0.9, "In–O": 0.2, "O–O": 1.0, "O–Zn": 0.5}}, "what_it_leaves_in_r²SCAN": {"kick_eV": 24.8, "the_struck_atom_ends": "on its own site, 0.1 Å from its start", "empty_sites": [{"element": "O", "from_the_struck_atom's_site_Å": 2.62}], "atoms_out_of_place": 2, "those_atoms": [{"atom": "another O (number 147)", "moved_Å": 4.09, "nearest_site": "O", "from_that_site_Å": 0.74, "from_the_nearest_empty_site_or_its_periodic_image_Å": 4.09, "shares_that_site_with_number": 65, "neighbours_Å": [["O", 1.44], ["Ga", 1.89], ["In", 2.16]]}, {"atom": "another O (number 65)", "moved_Å": 0.74, "nearest_site": "O", "from_that_site_Å": 0.74, "from_the_nearest_empty_site_or_its_periodic_image_Å": 4.93, "shares_that_site_with_number": 147, "neighbours_Å": [["O", 1.44], ["In", 2.13], ["In", 2.13]]}], "atoms_that_took_a_like_atom's_site": 0, "stored_energy_eV": 5.97, "stored_as_percent_of_the_kick": 24}, "energies_by_method": {"about": "Single points in VASP, without spin, on the r²SCAN structures from the kick of 24.8 eV, each less the perfect cell's energy in the same method. They show how far the methods agree on the energies behind the threshold, and aren't thresholds themselves.", "potential_energy_of_its_highest_frame": {"r²SCAN": {"eV": 16.39}, "PBEsol": {"eV": 14.64, "percent_over_r²SCAN": -10.6}, "RPBE": {"eV": 15.66, "percent_over_r²SCAN": -4.4}, "HSE06": {"eV": 17.12, "percent_over_r²SCAN": 4.5}, "with_other_settings": {"r²SCAN on four k-points": {"eV": 17.37, "percent_over_r²SCAN": 6.0}}, "the_methods_agree_on_its_sign": true}, "energy_stored_in_the_relaxed_damage": {"r²SCAN": {"eV": 5.97}, "PBEsol": {"eV": 5.29, "percent_over_r²SCAN": -11.3}, "RPBE": {"eV": 5.44, "percent_over_r²SCAN": -8.9}, "HSE06": {"eV": 6.05, "percent_over_r²SCAN": 1.3}, "with_other_settings": {"r²SCAN on four k-points": {"eV": 6.23, "percent_over_r²SCAN": 4.4}}, "the_methods_agree_on_its_sign": true}, "spin": "In r²SCAN, a start from parallel moments on the atoms around the damage finds no lower state with spin."}, "projectiles_from_r²SCAN's_threshold_for_any_damage": {"about": "The least energy with which each could hand a free atom of this element 23.7 eV, in one head-on collision. These aren't a real ion's thresholds: it loses energy on its way in and pushes on several atoms at once, but in a compound can hand on more by way of another element's atom.", "ions_eV": {"H": 106.0, "He": 37.0, "B": 24.6, "F": 23.9, "Ar": 29.0, "As": 40.9, "Xe": 61.2}, "electron_keV": 151.0}, "doubts": ["Some of these results are doubtful; see the notes after them."], "structures": {"about": "Lengths are in Å, positions are Cartesian, and atoms are counted from 0.", "primitive_cell": {"symbols": ["In", "In", "Ga", "Ga", "Zn", "Zn", "O", "O", "O", "O", "O", "O", "O", "O"], "cell": [[5.7629, 0.0, 0.0012], [0.0, 3.3002, 0.0], [-2.0026, 0.0, 8.5986]], "positions": [[1.8802, 1.6501, 4.2999], [4.7616, 0.0, 4.3005], [-0.0501, 1.6501, 7.3654], [3.8104, 1.6501, 1.2344], [2.8194, 0.0, 7.2937], [0.9409, 0.0, 1.3061], [1.958, 1.6501, 0.9223], [1.8024, 1.6501, 7.6775], [3.8109, 1.6501, 3.1772], [-0.0506, 1.6501, 5.4226], [4.7297, 0.0, 1.0303], [-0.9694, 0.0, 7.5695], [0.902, 0.0, 3.2909], [2.8583, 0.0, 5.3089]]}, "struck_atom_of_the_primitive_cell": 6, "supercell_in_primitive_vectors": [[-2, -1, -1], [1, -2, -1], [1, -3, 1]], "struck_atom_of_the_supercell": {"number": 6, "starts_at": [-1.802, -8.25, -7.673]}, "supercell_after_the_kick_of_24.8_eV": {"symbols": ["In", "In", "Ga", "Ga", "Zn", "Zn", "O", "O", "O", "O", "O", "O", "O", "O", "In", "In", "Ga", "Ga", "Zn", "Zn", "O", "O", "O", "O", "O", "O", "O", "O", "In", "In", "Ga", "Ga", "Zn", "Zn", "O", "O", "O", "O", "O", "O", "O", "O", "In", "In", "Ga", "Ga", "Zn", "Zn", "O", "O", "O", "O", "O", "O", "O", "O", "In", "In", "Ga", "Ga", "Zn", "Zn", "O", "O", "O", "O", "O", "O", "O", "O", "In", "In", "Ga", "Ga", "Zn", "Zn", "O", "O", "O", "O", "O", "O", "O", "O", "In", "In", "Ga", "Ga", "Zn", "Zn", "O", "O", "O", "O", "O", "O", "O", "O", "In", "In", "Ga", "Ga", "Zn", "Zn", "O", "O", "O", "O", "O", "O", "O", "O", "In", "In", "Ga", "Ga", "Zn", "Zn", "O", "O", "O", "O", "O", "O", "O", "O", "In", "In", "Ga", "Ga", "Zn", "Zn", "O", "O", "O", "O", "O", "O", "O", "O", "In", "In", "Ga", "Ga", "Zn", "Zn", "O", "O", "O", "O", "O", "O", "O", "O", "In", "In", "Ga", "Ga", "Zn", "Zn", "O", "O", "O", "O", "O", "O", "O", "O", "In", "In", "Ga", "Ga", "Zn", "Zn", "O", "O", "O", "O", "O", "O", "O", "O"], "cell": [[-9.5233, -3.3002, -8.601], [7.7656, -6.6004, -8.5974], [3.7603, -9.9006, 8.5998]], "positions": [[-1.91, -8.27, -4.19], [1.02, -9.92, -4.18], [-3.84, -8.24, -1.21], [0.06, -8.26, -7.08], [-0.96, -9.93, -1.27], [-2.79, -9.89, -7.3], [-1.68, -8.27, -7.71], [-1.97, -8.25, -0.93], [0.06, -8.26, -5.24], [-3.84, -8.28, -3.15], [0.93, -9.82, -7.6], [-4.75, -9.91, -1.02], [-2.84, -9.89, -5.3], [-0.92, -9.94, -3.24], [-1.87, -4.98, -4.31], [1.02, -6.58, -4.18], [-3.86, -4.89, -1.28], [0.04, -4.98, -7.37], [-0.97, -6.57, -1.26], [-2.79, -6.65, -7.3], [-1.8, -5.0, -7.7], [-2.01, -4.91, -0.93], [0.08, -5.0, -5.43], [-3.83, -5.01, -3.21], [0.88, -6.68, -7.59], [-4.73, -6.57, -1.02], [-2.84, -6.67, -5.31], [-0.92, -6.59, -3.24], [3.86, -14.84, -4.28], [6.7, -16.43, -4.38], [1.96, -14.89, -1.22], [5.8, -14.83, -7.4], [4.69, -16.67, -1.28], [2.94, -16.5, -7.3], [3.95, -14.84, -7.69], [3.81, -14.91, -0.94], [5.78, -14.81, -5.45], [1.94, -14.85, -3.17], [6.72, -16.49, -7.57], [1.08, -16.57, -1.04], [2.91, -16.49, -5.32], [4.82, -16.5, -3.28], [3.89, -11.55, -4.3], [6.76, -13.18, -4.28], [1.95, -11.57, -1.21], [5.8, -11.53, -7.37], [4.82, -13.24, -1.31], [2.94, -13.18, -7.3], [3.95, -11.53, -7.63], [3.81, -11.56, -0.92], [5.81, -11.55, -5.42], [1.96, -11.58, -3.14], [6.73, -13.18, -7.6], [1.03, -13.22, -1.0], [2.9, -13.19, -5.31], [4.85, -13.2, -3.29], [1.98, -11.61, 4.11], [4.8, -13.23, 4.3], [-0.15, -11.47, 7.69], [3.84, -11.56, 1.18], [2.75, -13.16, 7.24], [0.94, -13.23, 1.22], [1.97, -11.55, 0.95], [1.74, -11.53, 7.76], [3.89, -11.57, 3.12], [0.33, -12.18, 5.32], [4.73, -13.24, 1.01], [-1.04, -13.16, 7.65], [0.96, -13.32, 3.16], [2.91, -13.23, 5.26], [3.89, -8.25, -4.3], [6.77, -9.9, -4.29], [1.96, -8.25, -1.19], [5.83, -8.23, -7.34], [4.83, -9.89, -1.31], [2.91, -9.91, -7.26], [3.93, -8.21, -7.54], [3.82, -8.24, -0.9], [5.82, -8.25, -5.41], [1.98, -8.26, -3.12], [6.72, -9.89, -7.54], [1.04, -9.91, -1.02], [2.87, -9.9, -5.28], [4.86, -9.9, -3.29], [1.86, -8.28, 4.33], [4.77, -9.91, 4.3], [-0.11, -8.23, 7.38], [3.83, -8.25, 1.24], [2.76, -9.91, 7.26], [0.94, -9.9, 1.3], [1.96, -8.25, 0.93], [1.76, -8.26, 7.66], [3.8, -8.27, 3.18], [-0.09, -8.22, 5.43], [4.75, -9.9, 1.02], [-1.12, -9.78, 7.8], [0.87, -9.94, 3.3], [2.85, -9.96, 5.27], [3.91, -4.95, -4.3], [6.78, -6.6, -4.31], [1.94, -4.94, -1.2], [5.82, -4.93, -7.36], [4.86, -6.6, -1.31], [2.88, -6.49, -7.24], [3.98, -4.89, -7.6], [3.8, -4.97, -0.91], [5.83, -4.94, -5.41], [1.99, -4.94, -3.14], [6.74, -6.58, -7.55], [1.02, -6.6, -1.03], [2.87, -6.59, -5.27], [4.88, -6.6, -3.29], [1.88, -4.96, 4.31], [4.75, -6.62, 4.29], [-0.05, -4.93, 7.38], [3.82, -4.97, 1.23], [2.8, -6.6, 7.3], [0.94, -6.6, 1.32], [1.96, -4.94, 0.93], [1.81, -4.92, 7.67], [3.8, -4.98, 3.17], [-0.05, -4.94, 5.43], [4.76, -6.61, 1.05], [-0.98, -6.57, 7.59], [0.9, -6.62, 3.3], [2.85, -6.63, 5.31], [1.88, -1.66, 4.32], [4.76, -3.34, 4.29], [-0.03, -1.63, 7.36], [3.81, -1.69, 1.18], [2.82, -3.25, 7.29], [0.93, -3.28, 1.31], [1.95, -1.65, 0.89], [1.83, -1.56, 7.66], [3.78, -1.72, 3.13], [-0.04, -1.65, 5.42], [4.76, -3.33, 1.02], [-0.95, -3.28, 7.56], [0.9, -3.31, 3.3], [2.86, -3.31, 5.31], [1.9, 1.64, 4.26], [4.75, -0.1, 4.12], [0.14, 1.63, 7.35], [3.8, 1.64, 1.19], [2.72, 0.22, 7.28], [0.94, 0.0, 1.29], [1.95, 1.65, 0.93], [5.43, 2.18, 5.86], [3.85, 1.65, 3.16], [-0.01, 1.64, 5.39], [4.71, -0.02, 1.04], [-0.93, 0.03, 7.57], [0.92, -0.02, 3.28], [2.9, 0.01, 5.29], [7.66, -11.55, 4.31], [10.54, -13.2, 4.3], [5.7, -11.56, 7.36], [9.58, -11.54, 1.22], [8.62, -13.25, 7.29], [6.7, -13.16, 1.32], [7.73, -11.53, 0.93], [7.57, -11.59, 7.66], [9.58, -11.55, 3.17], [5.73, -11.55, 5.42], [10.49, -13.19, 1.01], [4.75, -13.2, 7.57], [6.68, -13.2, 3.3], [8.64, -13.2, 5.31], [7.65, -8.25, 4.29], [10.52, -9.9, 4.29], [5.68, -8.26, 7.35], [9.59, -8.22, 1.23], [8.57, -9.93, 7.29], [6.72, -9.88, 1.31], [7.74, -8.24, 0.94], [7.54, -8.28, 7.68], [9.6, -8.21, 3.18], [5.71, -8.26, 5.42], [10.49, -9.87, 1.03], [4.76, -9.91, 7.55], [6.68, -9.9, 3.3], [8.63, -9.9, 5.31]]}}, "notes_on_the_results": {"doubts": ["At 22.6 eV the total energy drifted by -1.3 eV, or 6% of the kick.", "At 24.8 eV the total energy drifted by -1.6 eV, or 7% of the kick.", "On four k-points, r²SCAN's highest potential energy after the kick of 24.8 eV moves by +1.0 eV (6%), so the thresholds may depend on the k-points and the cell's size."]}, "run_times": ["r²SCAN relaxation of the crystal's own cell in VASP (14 atoms): 1,549 s on 16 vCPUs (Intel Xeon).", "r²SCAN relaxation in VASP (182 atoms): 1,929 s on 32 vCPUs (Intel Xeon).", "a leg of a r²SCAN trajectory in VASP, 19 runs (182 atoms): 2,806 to 7,466 s each on 32 vCPUs (AMD EPYC, Intel Xeon).", "r²SCAN relaxation after a trajectory, in VASP (182 atoms): 1,521 s on 32 vCPUs (AMD EPYC).", "single points in VASP (r²SCAN, PBEsol, RPBE), 3 runs (182 atoms): 899 to 1,114 s each on 32 vCPUs (AMD EPYC).", "single point in VASP (r²SCAN), 4 runs (182 atoms): 1,095 to 3,766 s each on 32 vCPUs (AMD EPYC, Intel Xeon).", "single points in VASP (r²SCAN, HSE06), 3 runs (182 atoms): 6,799 to 11,653 s each on 32 vCPUs (AMD EPYC, Intel Xeon).", "r²SCAN single point in VASP, with Bader's charges by critic2 (182 atoms): 679 s on 32 vCPUs (Intel Xeon)."]}